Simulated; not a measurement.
{"compound": "Gd(C2H12B2N)3(thf)", "formula": "C10H44B6GdN3O", "g_per_mol": 444.6, "ligands_with_charges_guessed_from_their_bond_lengths": {"C2H12B2N": "[BH3-][N+]([BH3-])(C)C, bound by 2 B and 4 H", "thf": "C1CCOC1, bound by 1 O"}, "crystal": "The start is a measured structure (at 193 K, Scott R. Daly et al., 2012, doi:10.1021/ic201852j; COD 4329585). Some of its sites were disordered, and only one of each was kept. As it's used here, it's in Pca2_1 and is made of molecules, with 8 C10H44B6GdN3O in a primitive cell.", "method": "Plane-wave PAW DFT in VASP 6.6.1, at 520 eV, without spin–orbit coupling. rev-vdW-DF2 relaxed the crystal, with its cell and in its starting symmetry unless a mode at Γ proved clearly unstable, and the free molecule. r²SCAN-D4, r²SCAN+rVV10 and, in all but the dearest crystals, PBE0-D4 are single points on those structures. The compound is taken to stay this crystal and to evaporate whole: melting, other crystal forms, the loss of a ligand and decomposition weren't calculated, so a value doesn't show that it can be sublimed. Each molecule is in a cube that keeps it over 9 Å from its images, with a dipole correction. The crystal's k-mesh is 2×1×1 for its energies, in a primitive cell of 10.2×20.3×21.5 Å, and repeats over at least 10.5 Å for its relaxation. PBE0's exact exchange is cut off at 7 Å in both phases. No larger or smaller molecule was tried in the vapour. Its vibrations weren't calculated, so it has no vapour pressure, and the crystal's stability is untested.", "known_errors": ["In a check against measurements, rev-vdW-DF2 met our marks for enthalpies and temperatures, but missed our mark for changes between like compounds. They're mostly halides, carbonyls, cyclopentadienyls and β-diketonates, with no amide or alkoxide. Some vibrations, single points and gases' shapes were redone after its first scores.", "On 69 measured crystals the enthalpy's mean error was 13% in rev-vdW-DF2, 13% in r²SCAN-D4, 19% in r²SCAN+rVV10 and 11% in PBE0-D4, with biases of +8%, +3%, +17% and +3%. Part of that is the measurements', as two of one compound differ by 13% on average, in the 39 that have several. In rev-vdW-DF2 the change between 92 like pairs was off by 14 kJ/mol (81% of its mean size), with the right sign in 40 of the 53 changes of 10 kJ/mol or more.", "On 29, the kelvins at which a measured pressure is reached were off by 8%, 12%, 8% and 12%, in that order of methods, and the pressures by a mean 1.0, 1.6, 1.0 and 1.7 powers of ten. For the 16 metal-organics, hypothetical packings included, log10 of the calculated pressure over the measured one averaged +1.2, +1.9, +0.1 and +2.4, and 9 M(acac)3's entropies of sublimation were 12 to 20% too high, which r²SCAN+rVV10's high enthalpies offset.", "Hypothetical packings were off by 24% in 25 enthalpies and 15% in 6 temperatures, in rev-vdW-DF2. The worst temperature, ZrBr4's, was off by -44%.", "A second DFT program, our DFT code, repeated 44 early crystals' static energies on the same structures. It differed by a mean 1.5% in r²SCAN+rVV10, but was always lower in rev-vdW-DF2: by 4 to 7% for compounds with carbon, and by up to 18% for halides.", "In small crystals, 680 eV (six tested) or finer grids (five) moved the static energies by 0.6% at most. Another 3 Å on the least vacuum and the mesh's least repeat (eleven) moved them by up to 0.3%, or 2% in SbI3. A larger cell for the vibrations moved six crystals' entropies by up to 1.6%, and their lowest optical modes by up to 7%, but in 39 whose first cell had forces of over 0.04 eV/Å it moved the entropy by up to 6%, and in 17 of those a low mode by 10 to 58%. ", "For a random 30 early molecules of over 35 atoms, a longer search of the gas's shapes, from another seed, gained at most 0.6 kJ/mol (0.3% of the static energy). "], "spin": {"net_unpaired_electrons": "0", "about": "No other spin of the crystal's own molecule was calculated. The 4f shell of Gd is held in the core, and isn't counted."}, "sublimation": [{"change": "Gd(C2H12B2N)3(thf), crystal → Gd(C2H12B2N)3(thf), gas", "static_energy_kJ_per_mol": {"rev-vdW-DF2": 142.0, "r²SCAN-D4": 116.4, "r²SCAN+rVV10": 134.4, "PBE0-D4": 116.1, "range": "25.9 kJ/mol, 20% of their mean size"}, "enthalpy_at_298_K_kJ_per_mol_guessed_as_2RT_less": {"rev-vdW-DF2": 137.0, "r²SCAN-D4": 111.4, "r²SCAN+rVV10": 129.4, "PBE0-D4": 111.1, "range": "25.9 kJ/mol, 21% of their mean size"}}], "parts_of_the_first_static_energy_kJ_per_mol": {"parting_the_rigid_molecules_in_rev-vdW-DF2": 147.8, "their_relaxing_in_the_gas_in_rev-vdW-DF2": -5.8, "the_D4_term_of_r²SCAN-D4": 78.8, "the_D4_term_of_PBE0-D4": 121.6}, "in_rev-vdW-DF2": {"mean_bonds_Å": {"measured": {"Gd–O": 2.469, "Gd–B": 2.836}, "relaxed_crystal": {"Gd–O": 2.46, "Gd–B": 2.803}, "gas": {"Gd–O": 2.49, "Gd–B": 2.795}}, "crystal": {"density_g_per_cm3": 1.321, "short_contacts_between_molecules_Å": {"H···H": 1.91, "C···H": 2.72, "B···H": 2.89}, "space_group": "Pca2_1", "hall_symbol": "P 2c -2ac", "cell_Å_and_degrees": [21.471, 10.249, 20.319, 90.0, 90.0, 90.0], "fractional_sites": "Gd 0.4973 0.3905 0.9988; Gd 0.2728 0.9778 0.2001; O 0.5427 0.1862 0.0385; O 0.3011 0.8711 0.0951; N 0.3779 0.2702 0.9046; N 0.6174 0.5273 0.9107; N 0.4541 0.5499 0.1390; N 0.1674 0.7586 0.2621; N 0.4110 0.9971 0.2808; N 0.2208 0.2696 0.1377; C 0.5139 0.1060 0.0905; C 0.5821 0.1007 0.9973; C 0.5542 0.9846 0.0940; C 0.5702 0.9627 0.0214; C 0.3846 0.2826 0.8320; C 0.3185 0.2015 0.9191; C 0.6441 0.6548 0.9311; C 0.6517 0.4805 0.8517; C 0.3869 0.5744 0.1520; C 0.4913 0.6034 0.1944; C 0.3561 0.9077 0.0557; C 0.2544 0.8130 0.0507; C 0.3474 0.8407 0.9896; C 0.2765 0.8439 0.9815; C 0.1791 0.6839 0.3234; C 0.1068 0.7158 0.2342; C 0.4520 0.8943 0.3083; C 0.4423 0.1251 0.2900; C 0.2568 0.3727 0.1030; C 0.1545 0.3102 0.1419; B 0.4343 0.1908 0.9340; B 0.3785 0.4100 0.9383; B 0.5454 0.5416 0.8950; B 0.6239 0.4242 0.9683; B 0.4739 0.6167 0.0719; B 0.4669 0.3987 0.1325; B 0.2206 0.7314 0.2105; B 0.1664 0.9109 0.2761; B 0.4007 0.9692 0.2055; B 0.3450 0.9959 0.3162; B 0.2486 0.2474 0.2092; B 0.2283 0.1373 0.0991; H 0.4658 0.0832 0.0754; H 0.5126 0.1650 0.1355; H 0.5696 0.1168 0.9457; H 0.6307 0.1315 0.0046; H 0.5967 0.0038 0.1229; H 0.5294 0.9018 0.1160; H 0.6113 0.9006 0.0142; H 0.5302 0.9185 0.9954; H 0.3860 0.1848 0.8094; H 0.4281 0.3352 0.8211; H 0.3448 0.3370 0.8118; H 0.3193 0.1033 0.8970; H 0.2793 0.2573 0.8983; H 0.3125 0.1937 0.9727; H 0.6932 0.6417 0.9455; H 0.6176 0.6919 0.9733; H 0.6412 0.7255 0.8904; H 0.6458 0.5504 0.8110; H 0.6334 0.3846 0.8370; H 0.7016 0.4709 0.8633; H 0.3718 0.5197 0.1959; H 0.3599 0.5417 0.1092; H 0.3789 0.6794 0.1596; H 0.4843 0.7097 0.1974; H 0.5408 0.5827 0.1853; H 0.4772 0.5566 0.2409; H 0.4359 0.0777 0.9160; H 0.3333 0.4753 0.9232; H 0.5350 0.6136 0.8487; H 0.6780 0.3988 0.9808; H 0.4688 0.7347 0.0734; H 0.4571 0.3408 0.1836; H 0.4307 0.1977 0.9946; H 0.4828 0.2452 0.9147; H 0.4262 0.4670 0.9195; H 0.3801 0.3942 0.9985; H 0.5201 0.5869 0.9449; H 0.5250 0.4312 0.8832; H 0.5957 0.3259 0.9501; H 0.5988 0.4693 0.0184; H 0.4390 0.5734 0.0285; H 0.5284 0.5864 0.0605; H 0.5220 0.3854 0.1152; H 0.4320 0.3536 0.0893; H 0.3975 0.8755 0.0829; H 0.3564 0.0150 0.0508; H 0.2089 0.8555 0.0629; H 0.2530 0.7072 0.0605; H 0.3726 0.8922 0.9502; H 0.3645 0.7393 0.9917; H 0.2605 0.9416 0.9662; H 0.2586 0.7720 0.9461; H 0.1414 0.7014 0.3591; H 0.2237 0.7155 0.3444; H 0.1814 0.5789 0.3121; H 0.1085 0.6106 0.2232; H 0.0979 0.7694 0.1883; H 0.0691 0.7351 0.2697; H 0.4285 0.7992 0.3050; H 0.4626 0.9164 0.3599; H 0.4960 0.8911 0.2805; H 0.4500 0.1431 0.3428; H 0.4129 0.2028 0.2695; H 0.4874 0.1247 0.2642; H 0.2378 0.3876 0.0532; H 0.3056 0.3413 0.0993; H 0.2540 0.4645 0.1310; H 0.1513 0.4034 0.1687; H 0.1280 0.2349 0.1684; H 0.1349 0.3228 0.0922; H 0.2219 0.6184 0.1926; H 0.1254 0.9413 0.3146; H 0.4496 0.9550 0.1769; H 0.3490 0.0139 0.3754; H 0.2461 0.3454 0.2430; H 0.2114 0.1442 0.0420; H 0.2715 0.7601 0.2355; H 0.2096 0.8040 0.1635; H 0.1588 0.9674 0.2228; H 0.2176 0.9415 0.2997; H 0.3694 0.8681 0.2010; H 0.3719 0.0619 0.1806; H 0.3205 0.8896 0.3045; H 0.3138 0.0858 0.2923; H 0.3029 0.2113 0.2026; H 0.2172 0.1603 0.2360; H 0.1969 0.0523 0.1276; H 0.2840 0.1094 0.1018"}, "gas": {"Gd(C2H12B2N)3(thf)": {"search": "The learned potential OrbMol-v2 relaxed 24 shaken starts, with any groups turned, and no other isomer tried. DFT relaxed the shape that it has in the crystal's start, and the potential's lowest. They ended within 0.3 kJ/mol.", "ligand_atoms_at_bonding_distance": "Gd has 6 B and 12 H and 1 O", "dipole_D": 4.23, "structure_Å": "Gd 0.230 0.116 -0.092; O -1.410 -1.352 1.072; N 2.135 -2.161 -1.756; N 1.794 1.738 2.466; N -1.945 1.994 -1.963; C -2.143 -0.944 2.277; C -2.182 -2.396 0.376; C -3.193 -2.022 2.490; C -3.545 -2.407 1.050; C 3.574 -2.330 -1.429; C 1.769 -3.102 -2.844; C 1.597 3.194 2.682; C 2.725 1.215 3.497; C -1.976 1.863 -3.442; C -2.944 3.008 -1.543; B 1.240 -2.445 -0.484; B 1.849 -0.670 -2.226; B 2.397 1.474 1.022; B 0.416 0.974 2.563; B -0.498 2.438 -1.480; B -2.271 0.610 -1.276; H -2.603 0.040 2.080; H -1.414 -0.848 3.090; H -2.221 -2.138 -0.690; H -1.639 -3.346 0.504; H -2.760 -2.883 3.026; H -4.052 -1.650 3.066; H -4.036 -3.386 0.965; H -4.199 -1.645 0.597; H 3.758 -3.359 -1.083; H 3.843 -1.623 -0.633; H 4.184 -2.120 -2.321; H 1.946 -4.138 -2.516; H 2.367 -2.881 -3.741; H 0.705 -2.973 -3.080; H 1.159 3.368 3.677; H 0.916 3.579 1.911; H 2.563 3.714 2.601; H 2.302 1.376 4.500; H 3.697 1.724 3.410; H 2.867 0.138 3.332; H -2.975 1.535 -3.767; H -1.230 1.118 -3.748; H -1.730 2.831 -3.904; H -3.951 2.691 -1.854; H -2.697 3.980 -1.996; H -2.915 3.102 -0.449; H 1.305 -3.599 -0.109; H 2.462 -0.379 -3.232; H 3.487 1.986 0.877; H -0.085 1.067 3.667; H -0.179 3.522 -1.923; H -3.386 0.202 -1.540; H 0.084 -2.162 -0.810; H 1.613 -1.697 0.431; H 2.205 0.084 -1.312; H 0.633 -0.574 -2.411; H 1.614 1.960 0.197; H 2.468 0.251 0.881; H 0.630 -0.212 2.280; H -0.364 1.467 1.731; H 0.307 1.589 -1.886; H -0.516 2.457 -0.247; H -2.142 0.773 -0.060; H -1.439 -0.218 -1.687"}}}, "run_times": ["r²SCAN single point on a molecule, to choose its spin, in VASP (65 atoms): 93 s on 16 vCPUs (Intel Xeon).", "rev-vdW-DF2 relaxation of a crystal and its cell in VASP (520 atoms): 10,659 s on 32 vCPUs (AMD EPYC).", "single points on a crystal, up to r²SCAN+rVV10, in VASP (520 atoms): 2,954 s on 32 vCPUs (AMD EPYC).", "single points on a crystal, up to PBE0, in VASP (520 atoms): 13,784 s on 32 vCPUs (AMD EPYC).", "rev-vdW-DF2 single point on a molecule in its crystal's shape, in VASP, 2 runs (65 atoms): 158 to 161 s each on 16 vCPUs (AMD EPYC).", "a search of a molecule's shapes, with the learned potential OrbMol-v2 (65 atoms): 208 s on 8 vCPUs (AMD EPYC).", "rev-vdW-DF2 relaxation of a molecule in VASP, 2 runs (65 atoms): 1,015 to 1,286 s each on 16 vCPUs (AMD EPYC, Intel Xeon).", "single points on a molecule, up to r²SCAN+rVV10, in VASP (65 atoms): 553 s on 16 vCPUs (AMD EPYC).", "single points on a molecule, up to PBE0, in VASP (65 atoms): 540 s on 16 vCPUs (Intel Xeon)."]}